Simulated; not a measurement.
{"formula": "Fe2VBr8", "space_group": "C2/m", "property": "refractive index and optical absorption", "method": {"name": "r²SCAN+U+rVV10 by independent particles, moved to HSE06's gap, without excitons, local fields, phonons or spin–orbit coupling", "program": "dft", "known_error": "We have no test on magnets, and in our tests on 54 other crystals with direct gaps over 1.2 eV, it missed the refractive index measured below the gap by 3% on average."}, "notes": ["In a magnet one shift for all transitions is crude, and those within an ion's own shell, which colour many such crystals, are missing. Local fields would lower the index and the absorption most for light polarised perpendicular to its chains.", "HSE06 can hold up moments and open a false gap in a compound that is really a metal, as many with one d electron or a mixed valence are.", "The onsets share the error of HSE06's gap. In our tests on 44 magnetic insulators of 3d metals, HSE06 missed the measured gap, mostly an edge of absorption, by 0.7 eV on average, and was usually too wide.", "The remaining notes are on the crystal's structure and ground state.", "In our tests on five chlorides and bromides, the gap in r²SCAN with a U was up to 1.5 eV too narrow.", "r²SCAN+U+rVV10 can choose the wrong magnetic order, or give one to a crystal that really has none."], "caution": "The crystal's structure or ground state is in some doubt; see the notes after the results.", "values": {"refractive_index_at_long_wavelengths": 2.09, "electronic_permittivity": 4.36, "refractive_index_at_589_nm": 2.44, "refractive_index_at_589_nm_by_polarisation": {"along b": 2.03, "at 33° from a": 2.46, "at 32° from c": 2.78}, "birefringence_at_long_wavelengths": 0.27, "birefringence_at_589_nm": 0.747, "abbe_number": null, "onset_of_direct_absorption_at_1_per_μm_eV": 2.27, "onset_above_band_gap_eV": 0.3, "onset_of_direct_absorption_at_10_per_μm_eV": 2.32, "direct_absorption_at_589_nm_per_μm": 0.081, "efficiency_of_an_ideal_solar_cell_0.5_μm_thick_by_direct_absorption_percent": 14.0}, "structure": {"cell": {"a": 13.254, "b": 7.861, "c": 6.216, "beta": 91.97}, "sites": [["Fe", "4i", 0.1686, 0, 0.6236], ["V", "2a", 0, 0, 0], ["Br", "4i", 0.1678, 0, 0.2396], ["Br", "4i", 0.3363, 0, 0.7306], ["Br", "8j", 0.0794, 0.2367, 0.7635]], "relaxed_in": "r²SCAN+U+rVV10 (U = 2.5 eV on Fe and 1 eV on V)", "starting_structure": "a calculated one from the Alexandria database"}, "ground_state": {"method": "r²SCAN+U+rVV10", "program": "dft", "energy_above_hull_meV_per_atom": 73, "magnetic_order": "antiferromagnetic"}, "notes_on_the_results": {"notes": ["Every transition is moved up by 0.87 eV, which makes the least direct gap 1.98 eV, as in HSE06. That is also its band gap, to within 0.02 eV.", "The transition across r²SCAN+U+rVV10's least direct gap is forbidden or nearly so: its Kane energy 2|p|²/m is under 0.01 eV. No transition at that point up to 3.0 eV higher has a mean Kane energy of 1 eV.", "The polarisations' onsets lie close together: their spread, from where one reaches 1 per μm to where all do, is 0.08 eV.", "Up to 9 eV, the mean ε₂, smoothed by 0.1 eV, has peaks of 4.9 at 2.5 eV, 4.1 at 3.5 eV, 2.3 at 5.3 eV and 3.3 at 6.9 eV.", "Light of 589 nm lies above the direct gap, so the index there is the real part of a complex one, which we haven't tested and which can change fast with the wavelength. The mean index doesn't rise from 656 nm to 486, where it is 2.30 and 1.20, so it has no Abbe number.", "Sunlight (AM1.5G) offers 15.2 mA/cm² above the band gap of 1.97 eV, of which a film 500 nm thick on a mirror, with no reflection at its front, absorbs 9.2. With only the radiative loss of a perfect absorber with that gap, a film's efficiency would be 14.0%.", "The remaining notes are on the crystal's structure and ground state.", "The crystal's relaxation moved far from the starting structure."]}, "run_times": {"this_property": ["HSE06 single point with band energies (22 atoms, 18 k-points, bands at 6 k-points, spin-polarised): 80 s on 32 vCPUs (Intel Xeon).", "r²SCAN+U+rVV10 single point with independent-particle optics (22 atoms, 72 k-points, 36-point k-mesh for the optics, 245 bands, k·p interpolation between the k-points, spin-polarised): 2.1 min on 16 vCPUs (Intel Xeon).", "r²SCAN+U+rVV10 single point with independent-particle optics (22 atoms, 72 k-points, 1 k-point for the optics, 65 empty bands, spin-polarised): 77 s on 16 vCPUs (Intel Xeon).", "Together these used 97 vCPU-minutes."]}}